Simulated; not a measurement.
{"formula": "Al(NO3)(SeO4)·7H2O", "space_group": "P-1", "property": "electric field gradients and quadrupole couplings", "method": {"name": "r²SCAN+rVV10", "program": "dft", "known_error": "In our tests on 74 crystals, 83 quadrupole couplings of various elements lay typically 10% from the measured ones, and within 25% four times in five, though small ones can be far off."}, "notes": ["The gradients are for atoms at rest. Vzz is the tensor's principal value of largest size. A coupling is the size of eQVzz/h, for the isotope's tabulated quadrupole moment Q (Stone, IAEA, INDC(NDS)-0833, 2021). A site's number counts its element's sites in the structure's order.", "Our tests had no ²H, and no ¹⁴N in a molecule. Where water or a CH₃, NH₃ or NH₄ group turns, a measured coupling is an average, and can be far smaller.", "The remaining notes are on the crystal's structure and ground state.", "In a crystal of molecules, the gap in r²SCAN+rVV10 was typically 35 to 45% narrower than by G₀W₀ in our tests."], "values": {"sites": {"N": {"Vzz_1e21_V_per_m2": -0.42, "asymmetry": 0.26, "isotope": "14N", "quadrupole_coupling_size_MHz": 0.207, "highest_NQR_line_MHz": 0.168}, "H1": {"Vzz_1e21_V_per_m2": 3.02, "asymmetry": 0.15, "isotope": "2H", "quadrupole_coupling_size_MHz": 0.209, "highest_NQR_line_MHz": 0.164}, "H2": {"Vzz_1e21_V_per_m2": 3.06, "asymmetry": 0.16, "isotope": "2H", "quadrupole_coupling_size_MHz": 0.211, "highest_NQR_line_MHz": 0.167}, "H3": {"Vzz_1e21_V_per_m2": 3.02, "asymmetry": 0.14, "isotope": "2H", "quadrupole_coupling_size_MHz": 0.209, "highest_NQR_line_MHz": 0.164}, "H4": {"Vzz_1e21_V_per_m2": 2.89, "asymmetry": 0.17, "isotope": "2H", "quadrupole_coupling_size_MHz": 0.199, "highest_NQR_line_MHz": 0.158}, "H5": {"Vzz_1e21_V_per_m2": 2.93, "asymmetry": 0.16, "isotope": "2H", "quadrupole_coupling_size_MHz": 0.203, "highest_NQR_line_MHz": 0.16}, "H6": {"Vzz_1e21_V_per_m2": 2.51, "asymmetry": 0.17, "isotope": "2H", "quadrupole_coupling_size_MHz": 0.173, "highest_NQR_line_MHz": 0.137}, "H7": {"Vzz_1e21_V_per_m2": 2.68, "asymmetry": 0.17, "isotope": "2H", "quadrupole_coupling_size_MHz": 0.185, "highest_NQR_line_MHz": 0.147}, "H8": {"Vzz_1e21_V_per_m2": 2.61, "asymmetry": 0.19, "isotope": "2H", "quadrupole_coupling_size_MHz": 0.181, "highest_NQR_line_MHz": 0.144}, "H9": {"Vzz_1e21_V_per_m2": 3.13, "asymmetry": 0.16, "isotope": "2H", "quadrupole_coupling_size_MHz": 0.216, "highest_NQR_line_MHz": 0.171}, "H10": {"Vzz_1e21_V_per_m2": 4.19, "asymmetry": 0.11, "isotope": "2H", "quadrupole_coupling_size_MHz": 0.289, "highest_NQR_line_MHz": 0.225}, "H11": {"Vzz_1e21_V_per_m2": 3.02, "asymmetry": 0.15, "isotope": "2H", "quadrupole_coupling_size_MHz": 0.209, "highest_NQR_line_MHz": 0.164}, "H12": {"Vzz_1e21_V_per_m2": 3.94, "asymmetry": 0.13, "isotope": "2H", "quadrupole_coupling_size_MHz": 0.272, "highest_NQR_line_MHz": 0.213}, "H13": {"Vzz_1e21_V_per_m2": 2.95, "asymmetry": 0.16, "isotope": "2H", "quadrupole_coupling_size_MHz": 0.204, "highest_NQR_line_MHz": 0.161}, "H14": {"Vzz_1e21_V_per_m2": 3.13, "asymmetry": 0.14, "isotope": "2H", "quadrupole_coupling_size_MHz": 0.216, "highest_NQR_line_MHz": 0.169}, "Al": {"Vzz_1e21_V_per_m2": 0.37, "asymmetry": 0.78, "Vzz_axis": "at 89° to its shortest bond (to O)", "isotope": "27Al", "quadrupole_coupling_size_MHz": 1.3, "highest_NQR_line_MHz": 0.357}, "Se": {"Vzz_1e21_V_per_m2": 0.52, "asymmetry": 0.49}, "O1": {"Vzz_1e21_V_per_m2": -14.0, "asymmetry": 0.55, "isotope": "17O", "quadrupole_coupling_size_MHz": 8.65, "highest_NQR_line_MHz": 2.47}, "O2": {"Vzz_1e21_V_per_m2": -13.9, "asymmetry": 0.54, "isotope": "17O", "quadrupole_coupling_size_MHz": 8.57, "highest_NQR_line_MHz": 2.45}, "O3": {"Vzz_1e21_V_per_m2": 21.4, "asymmetry": 0.73, "isotope": "17O", "quadrupole_coupling_size_MHz": 13.2, "highest_NQR_line_MHz": 3.66}, "O4": {"Vzz_1e21_V_per_m2": -13.4, "asymmetry": 0.54, "isotope": "17O", "quadrupole_coupling_size_MHz": 8.29, "highest_NQR_line_MHz": 2.37}, "O5": {"Vzz_1e21_V_per_m2": -14.0, "asymmetry": 0.51, "isotope": "17O", "quadrupole_coupling_size_MHz": 8.67, "highest_NQR_line_MHz": 2.49}, "O6": {"Vzz_1e21_V_per_m2": 21.3, "asymmetry": 0.7, "isotope": "17O", "quadrupole_coupling_size_MHz": 13.2, "highest_NQR_line_MHz": 3.66}, "O7": {"Vzz_1e21_V_per_m2": 21.3, "asymmetry": 0.72, "isotope": "17O", "quadrupole_coupling_size_MHz": 13.2, "highest_NQR_line_MHz": 3.65}, "O8": {"Vzz_1e21_V_per_m2": -12.5, "asymmetry": 0.52, "isotope": "17O", "quadrupole_coupling_size_MHz": 7.74, "highest_NQR_line_MHz": 2.22}, "O9": {"Vzz_1e21_V_per_m2": 17.1, "asymmetry": 0.17, "isotope": "17O", "quadrupole_coupling_size_MHz": 10.6, "highest_NQR_line_MHz": 3.16}, "O10": {"Vzz_1e21_V_per_m2": 17.0, "asymmetry": 0.15, "isotope": "17O", "quadrupole_coupling_size_MHz": 10.5, "highest_NQR_line_MHz": 3.15}, "O11": {"Vzz_1e21_V_per_m2": -15.8, "asymmetry": 0.71, "isotope": "17O", "quadrupole_coupling_size_MHz": 9.75, "highest_NQR_line_MHz": 2.71}, "O12": {"Vzz_1e21_V_per_m2": -13.8, "asymmetry": 0.58, "isotope": "17O", "quadrupole_coupling_size_MHz": 8.56, "highest_NQR_line_MHz": 2.43}, "O13": {"Vzz_1e21_V_per_m2": 17.0, "asymmetry": 0.03, "isotope": "17O", "quadrupole_coupling_size_MHz": 10.5, "highest_NQR_line_MHz": 3.16}, "O14": {"Vzz_1e21_V_per_m2": 17.3, "asymmetry": 0.08, "isotope": "17O", "quadrupole_coupling_size_MHz": 10.7, "highest_NQR_line_MHz": 3.2}}}, "structure": {"cell": {"a": 5.978, "b": 7.777, "c": 12.106, "alpha": 91.19, "beta": 101.79, "gamma": 96.27}, "sites": [["N", "2i", 0.2009, 0.2538, 0.4568], ["H", "2i", 0.0966, 0.053, 0.1302], ["H", "2i", 0.1331, 0.9838, 0.8196], ["H", "2i", 0.1374, 0.4925, 0.9191], ["H", "2i", 0.1523, 0.3099, 0.9793], ["H", "2i", 0.1705, 0.5029, 0.3515], ["H", "2i", 0.1957, 0.2338, 0.6484], ["H", "2i", 0.2223, 0.0034, 0.356], ["H", "2i", 0.2785, 0.8327, 0.4247], ["H", "2i", 0.2779, 0.3911, 0.7422], ["H", "2i", 0.3094, 0.6519, 0.576], ["H", "2i", 0.3136, 0.4941, 0.2556], ["H", "2i", 0.3207, 0.8441, 0.6147], ["H", "2i", 0.3381, 0.7637, 0.0703], ["H", "2i", 0.464, 0.8929, 0.1779], ["Al", "2i", 0.0895, 0.7549, 0.2181], ["Se", "2i", 0.4547, 0.7457, 0.848], ["O", "2i", 0.01, 0.0382, 0.8457], ["O", "2i", 0.0662, 0.371, 0.9159], ["O", "2i", 0.1709, 0.2001, 0.3561], ["O", "2i", 0.1785, 0.2802, 0.7239], ["O", "2i", 0.1836, 0.5468, 0.2764], ["O", "2i", 0.2068, 0.4125, 0.4789], ["O", "2i", 0.2248, 0.1491, 0.534], ["O", "2i", 0.2528, 0.8805, 0.3476], ["O", "2i", 0.279, 0.1994, 0.0829], ["O", "2i", 0.287, 0.691, 0.9371], ["O", "2i", 0.2958, 0.7667, 0.5484], ["O", "2i", 0.3498, 0.7913, 0.1518], ["O", "2i", 0.365, 0.9146, 0.7784], ["O", "2i", 0.4429, 0.5808, 0.7586]], "relaxed_in": "r²SCAN+rVV10", "starting_structure": "a calculated one from the Materials Project"}, "ground_state": {"method": "r²SCAN+rVV10", "program": "dft", "energy_above_hull_meV_per_atom": 0, "magnetic_order": "none"}, "notes_on_the_results": {"notes": ["By Löwdin's projections, Al's p orbital along the axis of Vzz holds 0.39 electrons, and the two across it 0.39 each on average. These counts move charge from anions to cations, so they compare only between sites with like neighbours, and to about 0.03 electron. In our tests an imbalance of under 0.2 electron followed the gradient poorly."]}, "run_times": {"this_property": ["r²SCAN+rVV10 single point with electric field gradients (62 atoms, 84 k-points): 42 s on 16 vCPUs (Intel Xeon).", "r²SCAN+rVV10 single point (62 atoms, 84 k-points): 68 s on 16 vCPUs (Intel Xeon).", "Together these used 29 vCPU-minutes."]}}